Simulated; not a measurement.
{"formula": "Mg2GaSbO6", "space_group": "R3", "property": "spontaneous polarisation and its reversal", "method": {"name": "r²SCAN, by the Berry phase along a path from a relaxed non-polar structure, at 0 K", "program": "The DFT code, with our own scripts for that structure, the path, the branch and the barrier", "known_error": "In our tests on 22 ferroelectric phases, the polarisation at 0 K was typically 28% from the one measured at finite temperature and usually too high, by half or more in all five with barriers under 5 meV per atom. At worst it was 6.6 times the measured one in SrBi₂Ta₂O₉ and 3.5 times in Sn₂P₂S₆, or 1.9 and 2.3 times other published values, which we took up only after seeing those misses. No measurement tests the barrier or the field."}, "notes": ["The polarisation is the change from the reference, a non-polar structure halfway to the reversed crystal, on the one branch that the Berry phase follows over 7 points of a path from there to the crystal, which are interpolated and not relaxed. It is the charge that this route carries, and one that moves other atoms, or turns whole molecules, can give another size or the opposite sign.", "The reference was relaxed with its symmetry held, and is given with its own axes, origin and order of sites.", "The shifts of the crystal's sites run from the reference to the crystal, and are measured from the mean of the O atoms.", "The ideal field comes from the path's steepest slope of the energy against the polarisation, with the whole crystal turning over at once. Real crystals switch at far lower fields, by moving the walls between domains, if they don't break down first.", "Of four far references that were found, DFT was given only the two that a learned potential, PET-OMat, chose after relaxing each itself. No value here is the potential's.", "References were sought only in the crystal's primitive cell. An antipolar order that needs a larger cell wasn't tried, and could lie far lower, even below the crystal.", "The values leave out spin–orbit coupling.", "The remaining notes are on the crystal's structure and ground state.", "The gap in r²SCAN is typically 20 to 30% too narrow, by our tests."], "caution": "Some of these results are doubtful; see the notes after them.", "structure": {"cell": {"a": 5.124, "c": 13.675}, "sites": [["Mg", "3a", 0, 0, 0], ["Mg", "3a", 0, 0, 0.497], ["Ga", "3a", 0, 0, 0.2114], ["Sb", "3a", 0, 0, 0.7055], ["O", "9b", 0.0425, 0.6858, 0.2749], ["O", "9b", 0.0426, 0.3545, 0.7745]], "relaxed_in": "r²SCAN", "starting_structure": "a calculated one, made by putting other elements into a structure from the Materials Project or the Crystallography Open Database and relaxing it with the learned potential PET-OMat"}, "values": {"spontaneous_polarisation_μC_per_cm2": 74.8, "switching_barrier_upper_bound_meV_per_atom": 92.8, "polar_well_depth_upper_bound_meV_per_atom": 49.7, "ideal_switching_field_upper_bound_MV_per_cm": 67.5, "its_components_along_the_axes_μC_per_cm2": {"c": 74.8}, "quanta_between_branches_μC_per_cm2": {"c": 211}, "shifts_along_the_polarisation_Å": {"Mg1": 1.39, "Mg2": 0.17, "Ga": 0.27, "Sb": 0.19, "O1": 0.09, "O2": -0.09}, "reference_band_gap_eV": 3.35, "reference_energy_above_the_crystal_meV_per_atom": 49.7, "reference_structure": {"space_group": "R-3", "cell": {"a": 5.146, "c": 13.836}, "sites": [["Mg", "6c", 0, 0, 0.2929], ["Ga", "3a", 0, 0, 0], ["Sb", "3b", 0, 0, 0.5], ["O", "18f", 0.016, 0.3818, 0.2561]]}}, "ground_state": {"method": "r²SCAN", "program": "dft", "energy_above_hull_meV_per_atom": 28, "magnetic_order": "none"}, "notes_on_the_results": {"notes": ["The path has a hump, 49% of the way from the crystal to the reference. It may be far smaller or absent on a better path, and another route could be easier. Without the hump, the barrier would be the reference's own height.", "The path has a gap at every point that was calculated.", "Another reference, in space group R32, lies 285 meV per atom above the crystal. Its unrelaxed path's barrier is 285 meV per atom. By that route the polarisation would be 137 μC/cm² along −c, since other atoms end in other places, and so more or less charge is carried across the crystal.", "The search went on to far references, which take a large shear, or a shift of over 1.2 Å for some atom or 0.56 Å as a root mean square. Their paths' values are printed only for comparison, since a real crystal may well not switch by so long a route.", "A far one, in space group R-3m, lies 446 meV per atom above the crystal. Its unrelaxed path's barrier is 446 meV per atom, and it carries 74.8 μC/cm².", "A far one, in space group C2/m, lies 389 meV per atom above the crystal. Its unrelaxed path's barrier is 1026 meV per atom, and it carries 4.4 μC/cm²."]}, "run_times": {"this_property": ["r²SCAN relaxation, 3 runs (10 atoms): from 11 s (98 k-points, 8 steps) to 13 s (108 k-points, 11 steps) on 4 vCPUs (AMD EPYC), summing to 36 s.", "r²SCAN relaxation, 2 runs (10 atoms): 11 s (96 k-points, 5 steps) and 12 s (108 k-points, 11 steps) on 16 vCPUs (AMD EPYC).", "r²SCAN single point, 4 runs (10 atoms, 7×7×7 k-mesh): 8 to 12 s each on 4 vCPUs (Intel Xeon), summing to 37 s.", "r²SCAN single point with band energies, 8 runs (10 atoms): from 5 s (108 k-points, bands at 3 k-points) to 17 s (84 k-points, bands at 151 k-points) on 4 vCPUs (Intel Xeon), summing to 68 s.", "r²SCAN single point with Berry-phase polarisation, 24 runs (10 atoms): from 6 s (5×5×5 k-mesh) to 19 s (7×7×7 k-mesh) on 4 vCPUs, summing to 5.2 min.", "r²SCAN single point with Berry-phase polarisation, 8 runs (10 atoms, 7×7×7 k-mesh): 9 to 16 s each on 16 vCPUs (AMD EPYC), summing to 91 s.", "The learned potential PET-OMat, screening of polarisation-switching paths (10 atoms, 4 paths): 16 s on 4 vCPUs (AMD EPYC).", "Together these used 61 vCPU-minutes."]}}